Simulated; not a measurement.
{"formula": "MnPt2Ga2", "space_group": "Pmmn", "property": "plasma frequency and Fermi velocity", "method": {"name": "r²SCAN", "program": "The DFT code and BoltzTraP2 26.3.1", "known_error": "In our tests on 28 metals, its plasma frequencies missed the measured ones by 13% in the median and were mostly too high, most of all in the magnets Fe and FeSn, at 1.7 and 2.6 times the measured."}, "notes": ["BoltzTraP2 interpolated the bands from 544 irreducible k-points. The sums over the Fermi surface are at 300 K, without spin–orbit coupling. The plasma frequency is Drude's, unscreened. All electrons are taken to have one mean free path λ, which isn't calculated. Correlations that make electrons heavier are left out.", "These are the figures of the magnetic order that is given, and can change much with that order.", "The remaining notes are on the crystal's structure and ground state.", "r²SCAN can give a metal moments that are too large, or that the real one lacks, and can choose the wrong order."], "structure": {"origin_choice": 2, "cell": {"a": 4.05, "b": 4.238, "c": 9.553}, "sites": [["Mn", "2a", 0.25, 0.25, 0.1838], ["Pt", "2b", 0.25, 0.75, 0.3429], ["Pt", "2b", 0.25, 0.75, 1], ["Ga", "2a", 0.25, 0.25, 0.4912], ["Ga", "2a", 0.25, 0.25, 0.8226]], "relaxed_in": "r²SCAN", "starting_structure": "a calculated one from the Alexandria database"}, "values": {"plasma_frequency_eV": 5.24, "rms_fermi_velocity_1e5_m_per_s": 7.1, "resistivity_times_mean_free_path_1e-16_ohm_m2": 13.9, "lowest_plasma_frequency_eV": 4.75, "highest_plasma_frequency_eV": 5.54, "resistivity_times_mean_free_path_along_best_axis_1e-16_ohm_m2": 12.2, "resistivity_times_mean_free_path_along_worst_axis_1e-16_ohm_m2": 18.5, "spin_polarisation_of_current_percent": 40}, "ground_state": {"method": "r²SCAN", "program": "dft", "energy_above_hull_meV_per_atom": 51, "magnetic_order": "ferromagnetic"}, "notes_on_the_results": {"notes": ["The plasma frequency is 5.54 eV along a, 5.39 along b and 4.75 along c, with a root mean square of 5.24.", "The resistivity times λ is 12.2 × 10⁻¹⁶ Ω m² along a, 12.4 along b and 18.5 along c, with a harmonic mean of 13.9.", "The mean plasma frequency is 4.39 eV for the majority spin and 2.86 eV for the minority spin, which add in squares. In these sums the two spins have 0.19 and 0.15 states per eV and atom, with root-mean-square velocities of 7.91 and 5.89 × 10⁵ m/s. With one relaxation time, the current's spin polarisation is 40%, in favour of the majority spin."]}, "run_times": {"this_property": ["r²SCAN single point with band energies, 6 runs (10 atoms, 560 k-points, spin-polarised): from 20 s (bands at 272 k-points) to 45 s (bands at 320 k-points) on 16 vCPUs (AMD EPYC), summing to 3.0 min.", "BoltzTraP2, band interpolation and Boltzmann transport, 3 runs (10 atoms, 15 bands): from 13 s (90 irreducible k-points) to 18 s (544 irreducible k-points) on 4 vCPUs (Intel Xeon), summing to 47 s.", "Together these used 52 vCPU-minutes."]}}